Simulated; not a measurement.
{"material": "HfRh on 4H-SiC(0001)", "family": "contacts to silicon carbide", "design": {"semiconductor": "4H-SiC", "face": "(0001)", "contact": "HfRh"}, "name": "HfRh on 4H-SiC(0001)", "semiconductor": "4H-SiC", "semiconductor_face": "(0001)", "contact": "HfRh", "contact_structure": "relaxed from COD 1522742", "contact_space_group": "Pm-3m", "spin": "none, so any magnetic order is left out", "terminating_element": null, "segregated_element": null, "method": "Periodic cells of alternating semiconductor and contact, each with two interfaces and its own orientation of the contact, which takes the strain. The learned potential PET-MAD chose each cell's endings and arrangement. Our DFT code then relaxed all but the semiconductor's middle in r²SCAN (PAW, 480 eV). A barrier joins r²SCAN's Fermi level to the bulk's HSE06 band edges through the electrostatic potential in that middle, with spin–orbit coupling in the valence edge. It is the named face's, and the interface energy is the mean of that face's and the opposite one's. The interface energy is against the bulk semiconductor and the strained contact, whose strain energy is the learned potential's, at the chemical potentials given, and against the pure element for any added atoms. A relaxation has settled once its forces are under 0.12 eV/Å and the next step promises under 0.03 eV, or once they are under 0.35 eV/Å and two steps have gained under 0.03 eV.", "check_against_measurements": {"summary": "This method failed its comparison with measurements on such contacts. Against 8 published barriers of cleanly laid or reacted contacts on bare 6H-SiC, it was 0.39 eV off (root mean square), and 0.18 eV too high on average. Seven more, on oxygen-covered 3C-SiC, were 0.71 eV too low. Over all 15, the difference between two contacts was 0.51 eV off, which is worse than the 0.41 eV of predicting none, and had the right sign in only 12 of 23 pairs that differ by 0.2 eV or more. Most compounds, and interface energies, are unchecked. The calculated gaps are 0.11 to 0.14 eV under the measured ones in Hara's thesis (Kyoto University). So these values are this method's, and aren't known to be a real contact's.", "properties": {}}, "notes": ["on this polar face the barrier is rough, as the potential's slope in the semiconductor's middle is followed in a straight line to the face", "every interface is clean and at 0 K; the search lets the outer 3 to 4 Å of each crystal mix, which for a reactive metal can take up most or all of the contact, as that may be only 11 Å thick", "the search is short and can miss the lowest arrangement, and the barriers have no image lowering or band bending", "the k-mesh is shifted to leave out the zone's centre, so states at a band's very edge aren't sampled; a negative barrier means that the Fermi level lies in the band, and its size is rough", "VASP supplied the band edges' small steps from the k-mesh to the true extrema, and the spin–orbit shift", "the search could add or remove outer atoms, so the element that meets the contact needn't be the one that usually ends this face"], "caution": "Some of these results are doubtful; see the notes after them.", "electron_barrier_eV": 1.2, "hole_barrier_eV": 1.93, "hse06_band_gap_eV": 3.14, "interface_energy_J_per_m2": 1.36, "values_are": "means over the cells", "cells_without_a_result": 0, "barrier_standard_error_eV": 0.19, "barrier_standard_error_is": "from the 0.27 eV by which such a contact's cells usually scatter", "chemical_potentials_against_the_elements_eV": {"Si": -0.36, "C": -0.36, "Hf": -0.87, "Rh": -0.87}, "cells": [{"contact_face": "(111)", "contact_strains_percent": [2.1, 2.1], "area_angstrom2": 57.4, "formula": "C63Hf18Rh23Si70", "electron_barrier_eV": 1.09, "hole_barrier_eV": 2.05, "interface_energy_J_per_m2": 1.31, "rough_electron_barrier_at_the_opposite_face_eV": 1.33, "k_mesh": [4, 4, 1], "largest_force_eV_per_angstrom": 0.055, "relaxation_settled": true, "thickest_mixed_layer_angstrom": 0.0, "contact_atoms": 41, "contact_atoms_over_3.6_angstrom_from_the_semiconductors": 25, "structure_from_the_learned_potential": {"lattice_angstrom": [[-1.538, 7.991, 0.0], [-6.152, -5.327, 0.0], [2.766, 4.316, 36.965]], "species": ["Hf", "Hf", "Hf", "Rh", "Rh", "Rh", "Hf", "Hf", "Hf", "Rh", "Rh", "Rh", "Si", "Si", "Si", "Si", "Si", "Si", "Si", "C", "C", "C", "C", "C", "C", "C", "Si", "Si", "Si", "Si", "Si", "Si", "Si", "C", "C", "C", "C", "C", "C", "C", "Si", "Si", "Si", "Si", "Si", "Si", "Si", "C", "C", "C", "C", "C", "C", "C", "Si", "Si", "Si", "Si", "Si", "Si", "Si", "C", "C", "C", "C", "C", "C", "C", "Si", "Si", "Si", "Si", "Si", "Si", "Si", "C", "C", "C", "C", "C", "C", "C", "Si", "Si", "Si", "Si", "Si", "Si", "Si", "C", "C", "C", "C", "C", "C", "C", "Si", "Si", "Si", "Si", "Si", "Si", "Si", "C", "C", "C", "C", "C", "C", "C", "Si", "Si", "Si", "Si", "Si", "Si", "Si", "C", "C", "C", "C", "C", "C", "C", "Si", "Si", "Si", "Si", "Si", "Si", "Si", "C", "C", "C", "C", "C", "C", "C", "Si", "Si", "Si", "Si", "Si", "Si", "Si", "Rh", "Rh", "Rh", "Rh", "Rh", "Hf", "Hf", "Hf", "Rh", "Rh", "Rh", "Hf", "Hf", "Hf", "Rh", "Rh", "Rh", "Hf", "Hf", "Hf", "Rh", "Rh", "Rh", "Hf", "Hf", "Hf", "Rh", "Rh", "Rh"], "cartesian_positions_angstrom": [[-1.106, 5.333, -16.311], [-2.518, 0.984, -16.235], [-5.595, 4.353, -16.212], [-4.603, -0.886, -15.899], [-3.047, 3.581, -15.395], [0.009, -0.032, -15.37], [-6.238, -2.372, -14.336], [-5.129, 1.257, -14.332], [-2.476, -1.532, -14.335], [-5.633, 3.87, -13.602], [-1.511, 5.568, -13.62], [-2.069, 1.171, -13.612], [-1.535, 7.973, -12.664], [-4.182, 2.636, -12.21], [-1.748, 3.054, -12.216], [-4.453, -2.305, -12.201], [-3.466, -0.04, -12.203], [-3.318, 4.956, -12.212], [-5.919, -0.32, -12.194], [-7.691, 2.66, -10.599], [-4.581, 2.637, -10.36], [-1.536, 2.706, -10.365], [-3.118, 5.307, -10.363], [-4.584, -2.644, -10.348], [-3.11, 0.015, -10.348], [-6.149, -0.039, -10.344], [-6.164, 1.773, -9.853], [-6.147, -3.563, -9.858], [-1.534, -0.88, -9.856], [-3.056, 1.778, -9.72], [-4.623, 4.418, -9.719], [-1.553, 4.454, -9.72], [-4.614, -0.89, -9.673], [-6.162, 1.78, -7.929], [-6.153, -3.566, -7.93], [-1.528, -0.885, -7.93], [-3.072, 1.776, -7.85], [-4.616, 4.432, -7.85], [-1.544, 4.442, -7.85], [-4.614, -0.89, -7.824], [-1.537, 6.225, -7.257], [-6.163, 3.545, -7.256], [-1.529, 0.879, -7.258], [-4.625, 0.897, -7.239], [-3.061, -1.774, -7.24], [-6.157, -1.793, -7.241], [-3.076, 3.55, -7.218], [-1.534, 0.884, -5.359], [-3.075, 3.551, -5.336], [-6.153, -1.786, -5.35], [-1.537, 6.219, -5.358], [-3.066, -1.774, -5.349], [-4.62, 0.894, -5.348], [-6.156, 3.55, -5.357], [-6.153, -3.557, -4.723], [-1.536, 4.44, -4.724], [-4.614, -0.889, -4.728], [-6.155, 1.778, -4.723], [-1.533, -0.887, -4.723], [-3.075, 1.772, -4.724], [-4.616, 4.439, -4.724], [-6.152, -3.552, -2.836], [-1.538, 4.44, -2.836], [-4.614, -0.888, -2.836], [-6.152, 1.776, -2.836], [-1.538, -0.888, -2.836], [-3.076, 1.776, -2.836], [-4.614, 4.44, -2.836], [-4.614, -2.664, -2.205], [-6.152, 0.0, -2.205], [-3.076, 0.0, -2.205], [-4.614, 2.664, -2.205], [0.0, 0.0, -2.205], [-1.538, 2.664, -2.205], [-3.076, 5.327, -2.205], [-4.614, -2.664, -0.312], [-6.152, 0.0, -0.312], [-3.076, 0.0, -0.312], [-4.614, 2.664, -0.312], [0.0, 0.0, -0.312], [-1.538, 2.664, -0.312], [-3.076, 5.327, -0.312], [-6.152, -3.552, 0.312], [-1.538, 4.44, 0.312], [-4.614, -0.888, 0.312], [-6.152, 1.776, 0.312], [-1.538, -0.888, 0.312], [-3.076, 1.776, 0.312], [-4.614, 4.44, 0.312], [-6.152, -3.552, 2.199], [-1.538, 4.44, 2.199], [-4.614, -0.888, 2.199], [-6.152, 1.776, 2.199], [-1.538, -0.888, 2.199], [-3.076, 1.776, 2.199], [-4.614, 4.44, 2.199], [-1.538, 0.888, 2.83], [-3.076, 3.552, 2.83], [-6.152, -1.776, 2.83], [-1.538, 6.215, 2.83], [-3.076, -1.776, 2.83], [-4.614, 0.888, 2.83], [-6.152, 3.552, 2.83], [-1.537, 0.889, 4.729], [-3.079, 3.551, 4.73], [-6.154, -1.775, 4.729], [-1.537, 6.219, 4.728], [-3.072, -1.777, 4.73], [-4.611, 0.887, 4.728], [-6.15, 3.556, 4.73], [-6.153, -3.55, 5.35], [-1.543, 4.442, 5.343], [-4.612, -0.892, 5.342], [-6.147, 1.78, 5.342], [-1.536, -0.886, 5.35], [-3.074, 1.775, 5.35], [-4.613, 4.441, 5.357], [-1.548, 4.448, 7.236], [-6.139, 1.784, 7.234], [-4.614, -0.899, 7.234], [-1.537, -0.88, 7.249], [-6.156, -3.552, 7.249], [-3.071, 1.773, 7.249], [-4.613, 4.442, 7.266], [-6.15, 0.002, 7.822], [-4.629, -2.669, 7.874], [-4.599, 2.656, 7.872], [-3.074, 5.347, 7.874], [-1.539, 2.675, 7.871], [-3.084, -0.005, 7.872], [-7.679, 2.661, 7.87], [-6.15, 0.002, 9.699], [-1.537, 2.693, 9.779], [-3.102, -0.013, 9.779], [-7.666, 2.648, 9.775], [-4.587, 2.637, 9.784], [-4.656, -2.672, 9.788], [-3.064, 5.369, 9.787], [-4.614, 4.444, 10.307], [-4.666, -0.883, 10.416], [-1.505, 4.485, 10.409], [-6.13, 1.731, 10.413], [-2.996, 1.731, 10.466], [-6.232, -3.602, 10.469], [-1.539, -0.794, 10.471], [-4.46, 2.79, 12.074], [-3.266, 5.396, 12.089], [-4.59, -2.879, 12.093], [-6.145, -0.016, 12.437], [-1.514, 0.828, 12.598], [-6.823, 2.569, 13.237], [-3.542, -0.728, 13.224], [-1.908, 3.379, 13.154], [-5.837, -2.663, 14.462], [-2.457, 6.345, 14.459], [-4.102, 1.566, 14.44], [-4.599, 4.414, 14.676], [-6.162, -0.075, 15.167], [-1.528, 0.887, 15.34], [-3.564, -0.996, 15.982], [-6.572, 2.663, 16.008], [-2.266, 3.592, 15.846], [-2.507, 6.137, 17.02], [-4.086, 1.749, 17.013], [-5.438, -2.748, 17.008], [-5.938, -0.06, 18.003], [-1.296, 0.727, 18.066], [-4.551, 4.402, 17.747], [-3.414, -0.959, 18.873], [-6.501, 2.56, 18.897], [-1.882, 3.432, 18.581], [-2.395, 6.087, 19.786], [-3.878, 1.622, 19.795], [-5.396, -2.75, 19.778]]}, "structure_relaxed_in_r2scan": {"lattice_angstrom": [[-1.538, 7.991, 0.0], [-6.152, -5.327, 0.0], [2.73, 4.232, 36.916]], "species": ["Hf", "Hf", "Hf", "Rh", "Rh", "Rh", "Hf", "Hf", "Hf", "Rh", "Rh", "Rh", "Si", "Si", "Si", "Si", "Si", "Si", "Si", "C", "C", "C", "C", "C", "C", "C", "Si", "Si", "Si", "Si", "Si", "Si", "Si", "C", "C", "C", "C", "C", "C", "C", "Si", "Si", "Si", "Si", "Si", "Si", "Si", "C", "C", "C", "C", "C", "C", "C", "Si", "Si", "Si", "Si", "Si", "Si", "Si", "C", "C", "C", "C", "C", "C", "C", "Si", "Si", "Si", "Si", "Si", "Si", "Si", "C", "C", "C", "C", "C", "C", "C", "Si", "Si", "Si", "Si", "Si", "Si", "Si", "C", "C", "C", "C", "C", "C", "C", "Si", "Si", "Si", "Si", "Si", "Si", "Si", "C", "C", "C", "C", "C", "C", "C", "Si", "Si", "Si", "Si", "Si", "Si", "Si", "C", "C", "C", "C", "C", "C", "C", "Si", "Si", "Si", "Si", "Si", "Si", "Si", "C", "C", "C", "C", "C", "C", "C", "Si", "Si", "Si", "Si", "Si", "Si", "Si", "Rh", "Rh", "Rh", "Rh", "Rh", "Hf", "Hf", "Hf", "Rh", "Rh", "Rh", "Hf", "Hf", "Hf", "Rh", "Rh", "Rh", "Hf", "Hf", "Hf", "Rh", "Rh", "Rh", "Hf", "Hf", "Hf", "Rh", "Rh", "Rh"], "cartesian_positions_angstrom": [[-1.088, 5.359, -16.28], [-2.524, 0.988, -16.218], [-5.597, 4.381, -16.176], [-4.608, -0.872, -15.897], [-3.054, 3.566, -15.404], [0.01, -0.024, -15.278], [-6.249, -2.364, -14.328], [-5.11, 1.254, -14.322], [-2.479, -1.526, -14.338], [-5.553, 3.892, -13.569], [-1.544, 5.495, -13.588], [-2.135, 1.229, -13.575], [-1.539, 7.982, -12.675], [-4.136, 2.619, -12.211], [-1.745, 3.083, -12.208], [-4.499, -2.318, -12.2], [-3.436, -0.074, -12.2], [-3.344, 4.922, -12.217], [-5.918, -0.268, -12.199], [-7.689, 2.659, -10.594], [-4.568, 2.631, -10.363], [-1.535, 2.715, -10.362], [-3.126, 5.3, -10.368], [-4.585, -2.641, -10.345], [-3.115, 0.01, -10.345], [-6.144, -0.041, -10.343], [-6.157, 1.774, -9.857], [-6.15, -3.562, -9.859], [-1.535, -0.886, -9.86], [-3.055, 1.778, -9.716], [-4.62, 4.416, -9.718], [-1.555, 4.454, -9.718], [-4.615, -0.891, -9.666], [-6.16, 1.779, -7.924], [-6.153, -3.564, -7.925], [-1.53, -0.886, -7.925], [-3.065, 1.774, -7.846], [-4.62, 4.428, -7.847], [-1.545, 4.447, -7.847], [-4.614, -0.89, -7.817], [-1.538, 6.228, -7.257], [-6.165, 3.544, -7.257], [-1.527, 0.878, -7.257], [-4.623, 0.898, -7.242], [-3.062, -1.776, -7.242], [-6.159, -1.791, -7.242], [-3.077, 3.55, -7.222], [-1.535, 0.883, -5.356], [-3.076, 3.551, -5.337], [-6.155, -1.786, -5.348], [-1.537, 6.219, -5.356], [-3.067, -1.775, -5.348], [-4.62, 0.894, -5.348], [-6.157, 3.549, -5.356], [-6.154, -3.557, -4.724], [-1.538, 4.441, -4.726], [-4.614, -0.889, -4.73], [-6.155, 1.778, -4.724], [-1.534, -0.888, -4.724], [-3.074, 1.773, -4.726], [-4.616, 4.438, -4.726], [-6.152, -3.552, -2.836], [-1.538, 4.44, -2.836], [-4.614, -0.888, -2.836], [-6.152, 1.776, -2.836], [-1.538, -0.888, -2.836], [-3.076, 1.776, -2.836], [-4.614, 4.44, -2.836], [-4.614, -2.664, -2.205], [-6.152, 0.0, -2.205], [-3.076, 0.0, -2.205], [-4.614, 2.664, -2.205], [0.0, 0.0, -2.205], [-1.538, 2.664, -2.205], [-3.076, 5.327, -2.205], [-4.614, -2.664, -0.312], [-6.152, 0.0, -0.312], [-3.076, 0.0, -0.312], [-4.614, 2.664, -0.312], [0.0, 0.0, -0.312], [-1.538, 2.664, -0.312], [-3.076, 5.327, -0.312], [-6.152, -3.552, 0.312], [-1.538, 4.44, 0.312], [-4.614, -0.888, 0.312], [-6.152, 1.776, 0.312], [-1.538, -0.888, 0.312], [-3.076, 1.776, 0.312], [-4.614, 4.44, 0.312], [-6.152, -3.552, 2.199], [-1.538, 4.44, 2.199], [-4.614, -0.888, 2.199], [-6.152, 1.776, 2.199], [-1.538, -0.888, 2.199], [-3.076, 1.776, 2.199], [-4.614, 4.44, 2.199], [-1.538, 0.888, 2.83], [-3.076, 3.552, 2.83], [-6.152, -1.776, 2.83], [-1.538, 6.215, 2.83], [-3.076, -1.776, 2.83], [-4.614, 0.888, 2.83], [-6.152, 3.552, 2.83], [-1.539, 0.889, 4.727], [-3.08, 3.551, 4.727], [-6.155, -1.775, 4.727], [-1.538, 6.22, 4.727], [-3.073, -1.777, 4.726], [-4.612, 0.887, 4.726], [-6.152, 3.558, 4.726], [-6.154, -3.551, 5.352], [-1.545, 4.442, 5.344], [-4.611, -0.892, 5.344], [-6.148, 1.783, 5.342], [-1.539, -0.884, 5.352], [-3.075, 1.775, 5.352], [-4.615, 4.441, 5.357], [-1.55, 4.446, 7.23], [-6.144, 1.787, 7.227], [-4.612, -0.897, 7.231], [-1.541, -0.878, 7.246], [-6.159, -3.552, 7.247], [-3.071, 1.775, 7.247], [-4.615, 4.443, 7.264], [-6.152, 0.004, 7.817], [-4.633, -2.667, 7.875], [-4.601, 2.655, 7.872], [-3.073, 5.349, 7.874], [-1.539, 2.676, 7.88], [-3.086, -0.002, 7.883], [-7.684, 2.66, 7.877], [-6.152, 0.008, 9.673], [-1.535, 2.69, 9.781], [-3.101, -0.005, 9.788], [-7.674, 2.65, 9.774], [-4.596, 2.638, 9.77], [-4.656, -2.66, 9.777], [-3.06, 5.367, 9.775], [-4.618, 4.448, 10.278], [-4.679, -0.872, 10.416], [-1.497, 4.491, 10.407], [-6.137, 1.727, 10.411], [-3.005, 1.741, 10.484], [-6.229, -3.599, 10.491], [-1.539, -0.8, 10.489], [-4.453, 2.823, 12.071], [-3.297, 5.4, 12.091], [-4.583, -2.874, 12.088], [-6.139, -0.024, 12.452], [-1.473, 0.832, 12.574], [-6.792, 2.577, 13.222], [-3.527, -0.717, 13.199], [-1.91, 3.382, 13.106], [-5.884, -2.622, 14.451], [-2.368, 6.375, 14.452], [-4.041, 1.526, 14.45], [-4.584, 4.429, 14.676], [-6.121, -0.066, 15.145], [-1.507, 0.888, 15.314], [-3.51, -0.982, 16.028], [-6.521, 2.664, 16.052], [-2.253, 3.616, 15.867], [-2.487, 6.126, 16.984], [-4.078, 1.75, 16.992], [-5.452, -2.744, 16.957], [-5.964, -0.1, 17.978], [-1.294, 0.694, 18.043], [-4.544, 4.422, 17.768], [-3.43, -1.0, 18.856], [-6.512, 2.533, 18.875], [-1.897, 3.403, 18.551], [-2.462, 6.022, 19.736], [-3.927, 1.575, 19.737], [-5.398, -2.798, 19.733]]}}, {"contact_face": "(111)", "contact_strains_percent": [0.3, 0.3], "area_angstrom2": 73.7, "formula": "C72Hf26Rh28Si80", "electron_barrier_eV": 1.31, "hole_barrier_eV": 1.82, "interface_energy_J_per_m2": 1.42, "rough_electron_barrier_at_the_opposite_face_eV": 2.07, "k_mesh": [4, 4, 1], "largest_force_eV_per_angstrom": 0.106, "relaxation_settled": true, "thickest_mixed_layer_angstrom": 1.6, "contact_atoms": 54, "contact_atoms_over_3.6_angstrom_from_the_semiconductors": 30, "structure_from_the_learned_potential": {"lattice_angstrom": [[9.227, 0.0, 0.0], [-4.614, 7.991, 0.0], [5.197, -2.782, 35.07]], "species": ["Hf", "Hf", "Hf", "Hf", "Rh", "Rh", "Rh", "Rh", "Hf", "Hf", "Hf", "Rh", "Rh", "Rh", "Hf", "Si", "Rh", "Si", "Si", "Si", "Si", "Si", "Si", "C", "C", "C", "C", "C", "C", "C", "C", "C", "Si", "Si", "Si", "Si", "Si", "Si", "Si", "Si", "Si", "C", "C", "C", "C", "C", "C", "C", "C", "C", "Si", "Si", "Si", "Si", "Si", "Si", "Si", "Si", "Si", "C", "C", "C", "C", "C", "C", "C", "C", "C", "Si", "Si", "Si", "Si", "Si", "Si", "Si", "Si", "Si", "C", "C", "C", "C", "C", "C", "C", "C", "C", "Si", "Si", "Si", "Si", "Si", "Si", "Si", "Si", "Si", "C", "C", "C", "C", "C", "C", "C", "C", "C", "Si", "Si", "Si", "Si", "Si", "Si", "Si", "Si", "Si", "C", "C", "C", "C", "C", "C", "C", "C", "C", "Si", "Si", "Si", "Si", "Si", "Si", "Si", "Si", "Si", "C", "C", "C", "C", "C", "C", "C", "C", "C", "Si", "Si", "Si", "Si", "Si", "Si", "Si", "Si", "Si", "C", "C", "C", "C", "C", "C", "C", "C", "C", "Si", "Si", "Si", "Si", "Si", "Si", "Si", "Si", "Hf", "Rh", "Hf", "Si", "Si", "Rh", "Rh", "Rh", "Hf", "Hf", "Hf", "Hf", "Rh", "Rh", "Rh", "Rh", "Hf", "Hf", "Hf", "Hf", "Rh", "Rh", "Rh", "Rh", "Hf", "Hf", "Hf", "Hf", "Rh", "Rh", "Rh", "Rh", "Hf", "Hf", "Hf", "Hf", "Rh", "Rh", "Rh", "Rh"], "cartesian_positions_angstrom": [[1.539, 4.438, -13.8], [3.916, 0.491, -13.692], [8.37, 0.497, -13.683], [6.145, 4.35, -13.695], [1.526, 7.087, -12.982], [-0.754, 3.132, -12.99], [3.83, 3.118, -12.972], [-3.072, 7.097, -12.776], [3.75, 5.719, -11.86], [-0.674, 5.716, -11.866], [1.536, 1.883, -11.86], [8.616, 0.351, -11.075], [3.697, 0.357, -11.079], [6.152, 4.616, -11.081], [6.152, 1.776, -10.29], [-3.073, 7.101, -10.126], [1.532, 4.425, -9.961], [2.701, 6.917, -9.656], [0.369, 6.917, -9.657], [4.273, 4.206, -9.659], [-1.194, 4.209, -9.657], [3.108, 2.187, -9.656], [-0.032, 2.19, -9.656], [-3.075, 7.1, -8.076], [6.152, 1.774, -8.008], [0.013, 7.08, -7.822], [3.062, 1.797, -7.822], [0.011, 1.798, -7.822], [3.061, 7.077, -7.822], [-1.513, 4.437, -7.822], [4.587, 4.438, -7.823], [1.537, 4.437, -7.775], [-1.554, 6.222, -7.298], [4.631, 6.224, -7.299], [1.537, 0.867, -7.299], [6.15, 3.528, -7.296], [4.632, 0.897, -7.296], [7.67, 0.896, -7.297], [3.052, 3.564, -7.166], [0.023, 3.564, -7.165], [1.536, 6.185, -7.165], [1.538, 6.212, -5.298], [4.621, 0.891, -5.376], [3.074, 3.552, -5.299], [4.627, 6.222, -5.379], [7.683, 0.891, -5.376], [6.152, 3.543, -5.376], [-1.551, 6.223, -5.378], [1.538, 0.872, -5.379], [0.002, 3.552, -5.298], [3.084, 7.109, -4.732], [6.152, 1.775, -4.737], [4.624, 4.442, -4.732], [-3.076, 7.103, -4.731], [-0.002, 1.764, -4.732], [-1.548, 4.442, -4.732], [-0.008, 7.109, -4.732], [3.078, 1.765, -4.732], [1.538, 4.438, -4.696], [3.076, 7.103, -2.836], [6.152, 1.776, -2.836], [4.614, 4.44, -2.836], [-3.076, 7.103, -2.836], [0.0, 1.776, -2.836], [-1.538, 4.44, -2.836], [0.0, 7.103, -2.836], [3.076, 1.776, -2.836], [1.538, 4.44, -2.836], [0.0, 0.0, -2.205], [7.69, 2.664, -2.205], [6.152, 5.327, -2.205], [-1.538, 7.991, -2.205], [1.538, 2.664, -2.205], [0.0, 5.327, -2.205], [1.538, 7.991, -2.205], [4.614, 2.664, -2.205], [3.076, 5.327, -2.205], [0.0, 0.0, -0.312], [7.69, 2.664, -0.312], [6.152, 5.327, -0.312], [-1.538, 7.991, -0.312], [1.538, 2.664, -0.312], [0.0, 5.327, -0.312], [1.538, 7.991, -0.312], [4.614, 2.664, -0.312], [3.076, 5.327, -0.312], [3.076, 7.103, 0.312], [6.152, 1.776, 0.312], [4.614, 4.44, 0.312], [-3.076, 7.103, 0.312], [0.0, 1.776, 0.312], [-1.538, 4.44, 0.312], [0.0, 7.103, 0.312], [3.076, 1.776, 0.312], [1.538, 4.44, 0.312], [3.076, 7.103, 2.199], [6.152, 1.776, 2.199], [4.614, 4.44, 2.199], [-3.076, 7.103, 2.199], [0.0, 1.776, 2.199], [-1.538, 4.44, 2.199], [0.0, 7.103, 2.199], [3.076, 1.776, 2.199], [1.538, 4.44, 2.199], [1.538, 6.215, 2.83], [4.614, 0.888, 2.83], [3.076, 3.552, 2.83], [4.614, 6.215, 2.83], [7.69, 0.888, 2.83], [6.152, 3.552, 2.83], [-1.538, 6.215, 2.83], [1.538, 0.888, 2.83], [0.0, 3.552, 2.83], [1.543, 6.218, 4.724], [4.614, 0.892, 4.726], [3.083, 3.55, 4.728], [4.616, 6.212, 4.734], [7.685, 0.893, 4.734], [6.15, 3.552, 4.725], [-1.542, 6.218, 4.723], [1.543, 0.891, 4.735], [0.0, 3.548, 4.724], [3.083, 7.108, 5.352], [6.142, 1.784, 5.358], [4.618, 4.433, 5.36], [-3.079, 7.107, 5.357], [0.0, 1.77, 5.355], [-1.54, 4.44, 5.334], [-0.002, 7.105, 5.331], [3.084, 1.78, 5.362], [1.542, 4.438, 5.329], [1.544, 4.436, 7.211], [-0.004, 7.103, 7.212], [-1.54, 4.442, 7.219], [3.089, 7.114, 7.248], [-3.081, 7.109, 7.251], [-0.002, 1.765, 7.253], [6.133, 1.79, 7.265], [4.621, 4.431, 7.267], [3.088, 1.782, 7.272], [0.005, 5.324, 7.794], [3.078, 5.33, 7.839], [1.534, 2.663, 7.85], [1.532, 7.993, 7.837], [7.687, 2.667, 7.852], [-3.069, 5.339, 7.881], [-1.541, 7.984, 7.877], [4.607, 2.674, 7.958], [-4.601, 7.989, 7.942], [0.015, 5.311, 9.673], [3.073, 5.33, 9.717], [1.521, 7.994, 9.71], [1.527, 2.666, 9.737], [7.677, 2.67, 9.736], [-3.057, 5.295, 9.739], [-1.496, 7.999, 9.731], [9.197, 0.022, 9.873], [4.591, 2.686, 9.992], [1.558, 4.434, 10.306], [0.003, 7.098, 10.302], [-1.538, 4.437, 10.318], [3.038, 7.099, 10.367], [-0.014, 1.812, 10.418], [4.621, 4.591, 10.471], [2.966, 1.706, 10.456], [6.224, 1.724, 10.451], [-3.013, 7.072, 11.042], [0.012, 5.347, 12.031], [4.571, 2.707, 12.501], [2.24, 6.709, 12.559], [-0.355, 2.789, 12.604], [2.284, 1.311, 12.852], [4.612, 5.463, 12.891], [6.669, 1.189, 12.826], [-0.31, 7.71, 13.465], [-2.27, 4.57, 13.604], [9.088, 0.241, 13.723], [2.018, 4.229, 13.718], [-2.578, 6.97, 14.809], [2.152, 7.068, 14.961], [4.35, 3.264, 14.992], [-0.013, 2.917, 15.004], [2.251, 1.612, 15.621], [-0.136, 5.592, 15.709], [6.641, 1.754, 15.467], [4.402, 5.722, 15.712], [4.434, 0.257, 16.52], [2.113, 4.388, 16.695], [9.044, 0.367, 16.604], [6.771, 4.381, 16.534], [-0.182, 2.96, 17.616], [-2.478, 6.984, 17.541], [4.415, 3.016, 17.599], [2.103, 7.064, 17.621], [2.128, 1.636, 18.476], [-0.193, 5.638, 18.499], [6.693, 1.734, 18.286], [4.401, 5.682, 18.531], [6.731, 4.302, 19.433], [9.02, 0.34, 19.45], [2.107, 4.328, 19.522], [4.442, 0.35, 19.434], [-0.106, 3.058, 20.493], [-2.492, 6.985, 20.211], [4.335, 3.04, 20.451], [2.102, 6.864, 20.489]]}, "structure_relaxed_in_r2scan": {"lattice_angstrom": [[9.227, 0.0, 0.0], [-4.614, 7.991, 0.0], [5.319, -2.81, 35.083]], "species": ["Hf", "Hf", "Hf", "Hf", "Rh", "Rh", "Rh", "Rh", "Hf", "Hf", "Hf", "Rh", "Rh", "Rh", "Hf", "Si", "Rh", "Si", "Si", "Si", "Si", "Si", "Si", "C", "C", "C", "C", "C", "C", "C", "C", "C", "Si", "Si", "Si", "Si", "Si", "Si", "Si", "Si", "Si", "C", "C", "C", "C", "C", "C", "C", "C", "C", "Si", "Si", "Si", "Si", "Si", "Si", "Si", "Si", "Si", "C", "C", "C", "C", "C", "C", "C", "C", "C", "Si", "Si", "Si", "Si", "Si", "Si", "Si", "Si", "Si", "C", "C", "C", "C", "C", "C", "C", "C", "C", "Si", "Si", "Si", "Si", "Si", "Si", "Si", "Si", "Si", "C", "C", "C", "C", "C", "C", "C", "C", "C", "Si", "Si", "Si", "Si", "Si", "Si", "Si", "Si", "Si", "C", "C", "C", "C", "C", "C", "C", "C", "C", "Si", "Si", "Si", "Si", "Si", "Si", "Si", "Si", "Si", "C", "C", "C", "C", "C", "C", "C", "C", "C", "Si", "Si", "Si", "Si", "Si", "Si", "Si", "Si", "Si", "C", "C", "C", "C", "C", "C", "C", "C", "C", "Si", "Si", "Si", "Si", "Si", "Si", "Si", "Si", "Hf", "Rh", "Hf", "Si", "Si", "Rh", "Rh", "Rh", "Hf", "Hf", "Hf", "Hf", "Rh", "Rh", "Rh", "Rh", "Hf", "Hf", "Hf", "Hf", "Rh", "Rh", "Rh", "Rh", "Hf", "Hf", "Hf", "Hf", "Rh", "Rh", "Rh", "Rh", "Hf", "Hf", "Hf", "Hf", "Rh", "Rh", "Rh", "Rh"], "cartesian_positions_angstrom": [[1.523, 4.454, -13.854], [3.939, 0.519, -13.662], [8.334, 0.511, -13.678], [6.133, 4.326, -13.684], [1.523, 7.018, -12.986], [-0.699, 3.166, -12.999], [3.811, 3.136, -12.914], [-3.053, 7.096, -12.792], [3.742, 5.712, -11.839], [-0.69, 5.721, -11.859], [1.539, 1.912, -11.834], [8.687, 0.315, -11.064], [3.67, 0.33, -11.068], [6.164, 4.638, -11.081], [6.169, 1.768, -10.275], [-3.055, 7.097, -10.139], [1.449, 4.466, -10.025], [2.708, 7.018, -9.64], [0.392, 6.986, -9.648], [4.359, 4.148, -9.646], [-1.244, 4.158, -9.646], [3.199, 2.143, -9.641], [-0.109, 2.141, -9.638], [-3.071, 7.1, -8.073], [6.155, 1.774, -7.982], [0.019, 7.086, -7.822], [3.071, 1.795, -7.819], [0.008, 1.795, -7.814], [3.063, 7.085, -7.816], [-1.515, 4.432, -7.821], [4.594, 4.434, -7.822], [1.53, 4.441, -7.836], [-1.548, 6.221, -7.301], [4.632, 6.222, -7.302], [1.54, 0.868, -7.3], [6.154, 3.526, -7.275], [4.637, 0.897, -7.276], [7.671, 0.898, -7.27], [3.052, 3.565, -7.187], [0.021, 3.563, -7.175], [1.538, 6.188, -7.178], [1.539, 6.208, -5.304], [4.621, 0.891, -5.362], [3.07, 3.555, -5.309], [4.63, 6.223, -5.376], [7.684, 0.89, -5.359], [6.152, 3.543, -5.362], [-1.55, 6.222, -5.376], [1.539, 0.87, -5.376], [0.006, 3.554, -5.303], [3.085, 7.106, -4.733], [6.152, 1.775, -4.729], [4.622, 4.444, -4.735], [-3.074, 7.102, -4.731], [0.001, 1.765, -4.733], [-1.546, 4.444, -4.733], [-0.008, 7.107, -4.733], [3.076, 1.766, -4.735], [1.538, 4.439, -4.698], [3.076, 7.103, -2.836], [6.152, 1.776, -2.836], [4.614, 4.44, -2.836], [-3.076, 7.103, -2.836], [0.0, 1.776, -2.836], [-1.538, 4.44, -2.836], [0.0, 7.103, -2.836], [3.076, 1.776, -2.836], [1.538, 4.44, -2.836], [0.0, 0.0, -2.205], [7.69, 2.664, -2.205], [6.152, 5.327, -2.205], [-1.538, 7.991, -2.205], [1.538, 2.664, -2.205], [0.0, 5.327, -2.205], [1.538, 7.991, -2.205], [4.614, 2.664, -2.205], [3.076, 5.327, -2.205], [0.0, 0.0, -0.312], [7.69, 2.664, -0.312], [6.152, 5.327, -0.312], [-1.538, 7.991, -0.312], [1.538, 2.664, -0.312], [0.0, 5.327, -0.312], [1.538, 7.991, -0.312], [4.614, 2.664, -0.312], [3.076, 5.327, -0.312], [3.076, 7.103, 0.312], [6.152, 1.776, 0.312], [4.614, 4.44, 0.312], [-3.076, 7.103, 0.312], [0.0, 1.776, 0.312], [-1.538, 4.44, 0.312], [0.0, 7.103, 0.312], [3.076, 1.776, 0.312], [1.538, 4.44, 0.312], [3.076, 7.103, 2.199], [6.152, 1.776, 2.199], [4.614, 4.44, 2.199], [-3.076, 7.103, 2.199], [0.0, 1.776, 2.199], [-1.538, 4.44, 2.199], [0.0, 7.103, 2.199], [3.076, 1.776, 2.199], [1.538, 4.44, 2.199], [1.538, 6.215, 2.83], [4.614, 0.888, 2.83], [3.076, 3.552, 2.83], [4.614, 6.215, 2.83], [7.69, 0.888, 2.83], [6.152, 3.552, 2.83], [-1.538, 6.215, 2.83], [1.538, 0.888, 2.83], [0.0, 3.552, 2.83], [1.54, 6.216, 4.724], [4.612, 0.89, 4.727], [3.08, 3.549, 4.726], [4.613, 6.211, 4.732], [7.683, 0.891, 4.735], [6.148, 3.55, 4.725], [-1.544, 6.216, 4.723], [1.54, 0.891, 4.735], [-0.001, 3.547, 4.724], [3.081, 7.106, 5.352], [6.14, 1.782, 5.358], [4.614, 4.431, 5.358], [-3.083, 7.107, 5.356], [-0.002, 1.77, 5.356], [-1.541, 4.438, 5.333], [-0.004, 7.103, 5.332], [3.082, 1.779, 5.361], [1.54, 4.436, 5.329], [1.542, 4.433, 7.212], [-0.008, 7.102, 7.213], [-1.543, 4.438, 7.215], [3.083, 7.11, 7.248], [-3.088, 7.11, 7.246], [-0.006, 1.766, 7.255], [6.131, 1.785, 7.263], [4.615, 4.43, 7.261], [3.084, 1.781, 7.268], [-0.0, 5.322, 7.792], [3.076, 5.329, 7.844], [1.533, 2.66, 7.855], [1.528, 7.988, 7.844], [7.681, 2.666, 7.859], [-3.073, 5.34, 7.866], [-1.548, 7.984, 7.873], [4.606, 2.671, 7.958], [-4.609, 7.988, 7.942], [0.004, 5.314, 9.678], [3.069, 5.333, 9.727], [1.518, 7.982, 9.718], [1.525, 2.663, 9.747], [7.672, 2.668, 9.748], [-3.064, 5.286, 9.716], [-1.496, 8.009, 9.726], [9.185, 0.024, 9.882], [4.598, 2.682, 9.991], [1.551, 4.433, 10.286], [-0.01, 7.105, 10.31], [-1.553, 4.438, 10.316], [3.024, 7.1, 10.386], [-0.022, 1.817, 10.416], [4.623, 4.593, 10.478], [2.966, 1.704, 10.484], [6.221, 1.709, 10.467], [-3.001, 7.045, 11.018], [0.036, 5.301, 11.982], [4.605, 2.694, 12.452], [2.315, 6.674, 12.598], [-0.216, 2.714, 12.65], [2.327, 1.327, 12.877], [4.64, 5.385, 12.867], [6.769, 1.199, 12.828], [-0.267, 7.665, 13.448], [-2.185, 4.565, 13.614], [9.148, 0.174, 13.762], [1.945, 4.221, 13.76], [-2.523, 6.939, 14.804], [2.16, 7.146, 14.996], [4.287, 3.124, 14.96], [-0.129, 3.104, 15.15], [2.13, 1.647, 15.636], [-0.152, 5.67, 15.797], [6.648, 1.782, 15.45], [4.355, 5.68, 15.672], [4.374, 0.371, 16.595], [2.098, 4.4, 16.748], [9.018, 0.376, 16.674], [6.653, 4.41, 16.595], [-0.213, 2.982, 17.736], [-2.518, 7.016, 17.539], [4.371, 3.036, 17.58], [2.143, 7.111, 17.685], [2.131, 1.658, 18.497], [-0.195, 5.709, 18.445], [6.582, 1.819, 18.286], [4.44, 5.678, 18.526], [6.773, 4.318, 19.452], [9.063, 0.346, 19.523], [2.162, 4.356, 19.565], [4.489, 0.345, 19.449], [0.086, 3.001, 20.562], [-2.43, 6.985, 20.175], [4.418, 3.033, 20.39], [2.281, 6.827, 20.568]]}}], "notes_on_the_results": {"notes": ["the chemical potentials given are in the middle of the range that the two crystals allow; the search could add or remove atoms at those, as if from a reservoir, and the interface energy includes what that gained; had the two crystals been their only source, with pure elements left over, the same cells would give about 2.1 J/m², or less if those elements reacted in turn", "in 1 of its 2 cells the two crystals have mixed, so the interface isn't abrupt: the barrier there is that of the mixed layer found, and not of the contact's own crystal and face, and the interface energy includes the heat of that reaction, as far as this thin cell and short search let it go"]}, "run_times": ["structure search with the learned potential PET-MAD, 2 runs (174 to 206 atoms): 925 to 1,333 s each on 16 vCPUs (AMD EPYC).", "r²SCAN relaxation in our DFT code, 2 runs (174 to 206 atoms): 219 to 301 s each on 16 vCPUs (AMD EPYC, Intel Xeon).", "r²SCAN single point in our DFT code (174 atoms): 560 s on 16 vCPUs (AMD EPYC).", "r²SCAN single point in our DFT code (206 atoms): 293 s on 16 vCPUs (AMD EPYC)."]}